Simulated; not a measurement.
{"material": "amorphous SiO₂/largely crystalline HfO₂ with an oxide layer of 75% Eu and 25% U", "family": "dipole layers between amorphous silica and largely crystalline hafnia", "design": {"dopant": "Eu", "codopant": "U", "share": 25}, "added_cations_1e14_per_cm2": {"Eu": 5.44, "U": 1.81}, "method": "Learned potentials made this structure. NEP89 quenched the two films, and PET-MAD relaxed them, and then, with every mass set to 25 u, melted the middle of the stack at 5000 K, held it at 3200 K for 4.5 ps, cooled it to 1400 K in 9 ps and then to 100 K, and relaxed it. r²SCAN in VASP at 420 eV (PAW, Γ point, dipole correction) then relaxed it for up to 12 steps, towards 0.12 eV/Å. Atoms tagged 0 stayed where the potentials put them, and those tagged 2 moved as one body. A threshold shift is the vacuum step of a blank, which is the same stack with a layer of HfO₂, less this stack's. The learned potential is poor for open 4f shells, so it melted Y in place of Eu, and only the DFT relaxation tells the two apart. There Eu is trivalent, with its 4f electrons held in the core, so their levels are left out of the gap. Our DFT code has no PAW file of Eu, Gd or Yb with 4f in the core, so VASP calculated these cells. The undoped ones are our DFT code's.", "check_against_measurements": "This method missed its check: for six elements, differences between mean shifts were 0.32 V off, where 0.25 was allowed and predicting no change gives 0.44. That supports a large change's direction, and not its size. The other quantities are unchecked. No measured shift was compared for Eu. No measured shift was compared for U.", "limits": "There is no silicon channel, gate metal or fixed charge, and the layer was put at the interface by hand. The potentials have no explicit long-range electrostatics. PET-MAD's energies favour large dipoles more than r²SCAN's do, so it probably exaggerates differences between layers. The slab's free faces can set its gap. The melt's height is fixed by an assumed volume for each oxide, which the added thickness mostly repeats.", "note": "This is one small glass. Its step scatters from glass to glass by 0.6 to 1.2 V, depending on the layer, so only the mean of many is a prediction. A state's shares are of its weight inside VASP's PAW spheres, and another division would give other shares.", "zero_of_the_shifts": "The blank only adds HfO₂ to HfO₂, which should shift nothing, yet its vacuum step lies 0.26 ± 0.05 V from that of the stack with no layer, for an unknown cause. So the zero of these shifts is unsure by about that much, and those from the blank were mostly more negative than the measured ones.", "threshold_shift_of_all_cells_V": {"mean": -0.337, "standard_error": 0.071, "cells": 123, "mean_from_the_stack_with_no_layer": -0.099}, "r2SCAN": {"vacuum_step_hafnia_less_silica_eV": 0.151, "slab_gap_eV": 1.352, "highest_filled_state_shares": {"O": 0.94, "Si": 0.0, "Hf": 0.06, "U": 0.0, "Eu": 0.0}, "lowest_empty_state_shares": {"O": 0.05, "Si": 0.0, "Hf": 0.0, "U": 0.93, "Eu": 0.01}, "threshold_shift_V": -1.811, "largest_force_left_eV_per_angstrom": 0.242, "dopants": {"Eu": {"effective_coordination_number": 5.1, "oxygen_bond_angstrom": 2.294, "share_of_its_oxygens_on_Si": 0.35, "share_of_its_oxygens_on_Hf": 0.73}, "U": {"effective_coordination_number": 4.61, "oxygen_bond_angstrom": 2.015, "share_of_its_oxygens_on_Si": 0.08, "share_of_its_oxygens_on_Hf": 0.67}}, "Si_O_Si_bridges": 42, "oxygens_on_one_Si": 12, "O_O_bonds": 0}, "structure_from_the_learned_potentials": {"cell_angstrom": [10.5, 10.5, 30.0], "elements": "O O O O O O Si O O O O Si O Si O O O O O O Si Si O O O Si O O Si Si O O Si O O O Si Si O O O Si O Si O Si O O O O O Si Si Si O O Si Si O Si O Si O Si O O O Si O O O Si O Hf Hf O O Hf O Hf Hf O O Hf O O Hf O O O O O Hf Hf Hf O O O O O O Hf O Hf O O O Hf O Hf O Hf Hf Hf O O Hf O O O O O O Hf O O O O O O O O Hf O O O Hf Hf O O Hf Hf O O U O O O O Eu Eu O O Eu O Eu Eu Eu O O O O U O O O O", "tags": "01110010100100101010101110010100001011001011010001100111001001001101110112221122112222222111111122212222122211122111112121111222112112212122211111111111111111111111111", "positions_angstrom": [[5.513, 0.102, 5.733], [9.59, 0.963, 10.176], [7.019, 4.578, 11.629], [6.212, 6.943, 10.52], [1.048, 9.253, 6.496], [4.401, 6.578, 8.621], [4.334, 3.625, 9.851], [0.268, 1.223, 5.692], [5.967, 1.205, 12.792], [9.171, 1.807, 7.678], [7.974, 6.078, 5.564], [6.277, 0.968, 14.402], [6.774, 4.021, 6.542], [9.333, 6.546, 8.305], [9.53, 8.976, 10.686], [2.059, 8.61, 8.81], [8.153, 7.613, 14.687], [5.366, 3.629, 8.624], [9.52, 6.495, 9.887], [2.837, 3.448, 9.183], [5.095, 7.638, 9.6], [8.251, 4.642, 6.342], [4.53, 4.917, 10.795], [9.28, 6.963, 12.36], [7.211, 10.165, 14.597], [6.03, 10.327, 8.747], [4.247, 4.987, 6.579], [6.048, 0.152, 10.36], [10.263, 1.562, 8.83], [2.249, 7.374, 9.987], [8.074, 7.434, 7.751], [4.642, 2.486, 6.325], [9.298, 1.867, 6.058], [9.106, 3.44, 5.62], [9.375, 0.097, 12.79], [2.879, 0.58, 6.232], [5.087, 0.965, 11.426], [1.187, 3.496, 13.044], [4.71, 0.629, 8.206], [7.489, 8.835, 5.637], [2.141, 10.047, 13.822], [4.408, 0.924, 6.616], [1.17, 7.597, 11.235], [2.201, 0.489, 12.452], [7.22, 0.104, 7.693], [5.82, 5.654, 11.527], [5.75, 8.758, 8.51], [9.016, 5.047, 7.732], [2.831, 7.26, 6.676], [1.735, 1.949, 12.827], [1.148, 10.367, 11.401], [1.318, 0.357, 6.612], [1.547, 7.996, 7.403], [1.545, 4.13, 9.932], [1.761, 3.874, 14.499], [1.842, 5.798, 9.586], [7.268, 7.373, 6.317], [4.265, 6.544, 6.999], [3.705, 0.238, 11.874], [5.257, 3.793, 7.011], [1.049, 0.831, 8.149], [1.804, 0.024, 15.426], [5.643, 7.14, 6.357], [7.098, 10.354, 6.082], [4.698, 2.373, 10.811], [3.726, 7.848, 10.575], [0.276, 7.023, 7.685], [10.014, 10.385, 11.328], [5.385, 6.262, 12.93], [0.337, 3.117, 9.387], [8.124, 0.929, 5.42], [10.012, 7.486, 11.046], [0.963, 6.024, 13.55], [0.405, 1.84, 24.149], [0.406, 7.095, 24.148], [5.658, 2.993, 24.571], [5.623, 8.134, 16.666], [0.478, 5.587, 20.379], [9.159, 8.244, 24.572], [9.156, 9.68, 23.044], [0.341, 9.15, 20.251], [0.94, 2.254, 17.424], [2.15, 8.242, 24.574], [7.405, 7.096, 24.153], [7.405, 0.591, 22.563], [3.904, 0.59, 22.561], [2.155, 4.429, 23.051], [5.656, 8.244, 24.58], [9.156, 5.802, 24.521], [0.432, 9.852, 18.445], [2.993, 1.448, 19.223], [2.143, 9.718, 20.927], [9.848, 0.894, 17.541], [3.899, 10.326, 19.983], [8.671, 3.49, 19.268], [7.33, 2.406, 20.171], [7.409, 3.317, 22.756], [3.905, 5.842, 22.566], [0.408, 5.833, 22.568], [10.085, 1.845, 19.56], [0.407, 3.308, 22.759], [3.905, 7.093, 24.152], [5.652, 0.553, 24.518], [2.154, 9.678, 23.042], [5.005, 4.794, 20.288], [0.405, 8.557, 22.749], [2.158, 5.8, 24.522], [5.657, 4.433, 23.047], [7.34, 4.596, 18.245], [1.393, 2.703, 19.34], [3.783, 7.216, 15.066], [5.655, 9.681, 23.048], [9.159, 4.431, 23.05], [7.483, 0.49, 20.406], [2.17, 9.172, 16.285], [9.097, 9.786, 20.924], [4.019, 1.687, 17.239], [5.711, 10.12, 20.84], [2.153, 2.99, 24.579], [10.052, 3.675, 13.089], [3.906, 3.316, 22.762], [10.448, 7.372, 19.444], [1.94, 6.582, 17.087], [3.643, 7.759, 17.056], [10.052, 5.764, 16.129], [9.154, 0.55, 24.516], [3.906, 8.564, 22.763], [0.405, 0.583, 22.564], [3.318, 3.621, 17.771], [9.271, 4.607, 20.862], [7.404, 5.843, 22.568], [4.95, 0.203, 18.222], [7.26, 3.72, 16.291], [9.156, 2.992, 24.576], [5.654, 5.802, 24.52], [2.27, 6.748, 20.567], [7.406, 1.847, 24.145], [9.154, 9.493, 14.589], [7.404, 8.564, 22.762], [2.154, 0.548, 24.515], [3.904, 1.843, 24.147], [5.187, 4.512, 18.307], [8.941, 9.528, 16.576], [3.61, 8.613, 19.022], [9.622, 6.132, 14.223], [4.309, 6.278, 18.292], [2.729, 1.245, 15.798], [1.853, 4.127, 20.793], [5.752, 2.712, 17.283], [1.484, 4.395, 16.567], [6.642, 9.94, 16.939], [1.618, 4.127, 11.562], [0.287, 4.435, 18.709], [5.999, 6.709, 14.919], [0.19, 8.13, 14.727], [0.262, 7.909, 17.125], [7.996, 3.244, 12.873], [2.242, 7.69, 13.773], [5.751, 5.076, 16.287], [5.862, 7.364, 20.584], [8.74, 2.624, 17.232], [7.151, 2.309, 14.718], [4.171, 6.814, 20.452], [5.217, 0.756, 15.575], [0.204, 0.351, 15.506], [7.872, 4.797, 14.56], [8.007, 0.249, 18.519]]}, "structure_after_r2SCAN": {"cell_angstrom": [10.5, 10.5, 30.0], "elements": "O O O O O O Si O O O O Si O Si O O O O O O Si Si O O O Si O O Si Si O O Si O O O Si Si O O O Si O Si O Si O O O O O Si Si Si O O Si Si O Si O Si O Si O O O Si O O O Si O Hf Hf O O Hf O Hf Hf O O Hf O O Hf O O O O O Hf Hf Hf O O O O O O Hf O Hf O O O Hf O Hf O Hf Hf Hf O O Hf O O O O O O Hf O O O O O O O O Hf O O O Hf Hf O O Hf Hf O O U O O O O Eu Eu O O Eu O Eu Eu Eu O O O O U O O O O", "tags": "01110010100100101010101110010100001011001011010001100111001001001101110112221122112222222111111122212222122211122111112121111222112112212122211111111111111111111111111", "positions_angstrom": [[5.513, 0.102, 5.733], [9.667, 0.93, 10.183], [6.841, 4.802, 11.952], [6.167, 6.985, 10.545], [1.048, 9.253, 6.496], [4.401, 6.578, 8.621], [4.33, 3.623, 9.856], [0.268, 1.223, 5.692], [6.108, 1.192, 12.745], [9.171, 1.807, 7.678], [7.974, 6.078, 5.564], [6.522, 0.904, 14.328], [6.774, 4.021, 6.542], [9.333, 6.546, 8.305], [9.566, 8.948, 10.683], [2.059, 8.61, 8.81], [8.396, 7.57, 14.735], [5.366, 3.629, 8.624], [9.499, 6.462, 9.881], [2.837, 3.448, 9.183], [5.072, 7.661, 9.593], [8.251, 4.642, 6.342], [4.469, 4.946, 10.776], [9.297, 6.882, 12.35], [7.475, 10.108, 14.47], [6.03, 10.327, 8.747], [4.247, 4.987, 6.579], [6.143, 0.191, 10.325], [10.263, 1.562, 8.83], [2.225, 7.352, 9.958], [8.074, 7.434, 7.751], [4.642, 2.486, 6.325], [9.298, 1.867, 6.058], [9.106, 3.44, 5.62], [9.601, 0.084, 12.779], [2.879, 0.58, 6.232], [5.192, 0.986, 11.407], [1.358, 3.406, 12.998], [4.71, 0.629, 8.206], [7.489, 8.835, 5.637], [2.395, 9.907, 13.733], [4.408, 0.924, 6.616], [1.156, 7.533, 11.19], [2.338, 0.381, 12.39], [7.22, 0.104, 7.693], [5.636, 5.78, 11.582], [5.75, 8.758, 8.51], [9.016, 5.047, 7.732], [2.831, 7.26, 6.676], [1.866, 1.851, 12.731], [1.284, 10.271, 11.318], [1.318, 0.357, 6.612], [1.547, 7.996, 7.403], [1.539, 4.125, 9.897], [2.11, 3.828, 14.345], [1.83, 5.782, 9.529], [7.268, 7.373, 6.317], [4.265, 6.544, 6.999], [3.838, 0.194, 11.773], [5.257, 3.793, 7.011], [1.049, 0.831, 8.149], [2.087, -0.114, 15.346], [5.643, 7.14, 6.357], [7.098, 10.354, 6.082], [4.782, 2.41, 10.825], [3.694, 7.842, 10.566], [0.276, 7.023, 7.685], [10.15, 10.336, 11.301], [4.963, 6.541, 12.842], [0.323, 3.126, 9.35], [8.124, 0.929, 5.42], [10.008, 7.444, 11.048], [1.154, 5.956, 13.461], [0.697, 1.688, 24.023], [0.698, 6.943, 24.021], [5.95, 2.841, 24.444], [5.816, 8.028, 16.528], [0.788, 5.501, 20.286], [9.451, 8.093, 24.446], [9.448, 9.528, 22.917], [0.624, 9.099, 20.216], [1.222, 2.196, 17.309], [2.443, 8.091, 24.447], [7.697, 6.944, 24.026], [7.697, 0.439, 22.436], [4.197, 0.439, 22.434], [2.448, 4.277, 22.924], [5.948, 8.092, 24.454], [9.448, 5.65, 24.395], [0.684, 9.809, 18.414], [3.236, 1.328, 19.127], [2.453, 9.592, 20.83], [10.132, 0.842, 17.491], [4.185, 10.259, 19.925], [8.976, 3.42, 19.187], [7.636, 2.327, 20.056], [7.701, 3.165, 22.63], [4.198, 5.69, 22.439], [0.701, 5.682, 22.442], [10.391, 1.804, 19.444], [0.699, 3.156, 22.632], [4.197, 6.941, 24.026], [5.945, 0.401, 24.391], [2.447, 9.526, 22.916], [5.342, 4.702, 20.232], [0.698, 8.406, 22.623], [2.45, 5.648, 24.396], [5.949, 4.281, 22.92], [7.609, 4.501, 18.16], [1.709, 2.648, 19.216], [3.897, 6.906, 15.184], [5.947, 9.529, 22.922], [9.451, 4.279, 22.923], [7.771, 0.416, 20.332], [2.442, 9.076, 16.261], [9.361, 9.69, 20.822], [4.282, 1.586, 17.172], [6.008, 10.035, 20.726], [2.446, 2.838, 24.452], [10.234, 3.583, 13.129], [4.198, 3.164, 22.635], [10.74, 7.318, 19.453], [2.19, 6.522, 17.239], [3.861, 7.666, 17.078], [10.339, 5.729, 16.099], [9.447, 0.398, 24.39], [4.199, 8.412, 22.637], [0.697, 0.432, 22.438], [3.592, 3.508, 17.77], [9.574, 4.511, 20.759], [7.697, 5.691, 22.442], [5.195, 0.116, 18.149], [7.527, 3.62, 16.262], [9.448, 2.84, 24.449], [5.946, 5.65, 24.394], [2.593, 6.59, 20.452], [7.698, 1.695, 24.019], [9.449, 9.48, 14.554], [7.697, 8.412, 22.635], [2.446, 0.396, 24.388], [4.197, 1.691, 24.02], [5.466, 4.397, 18.264], [9.215, 9.527, 16.504], [3.946, 8.514, 18.997], [9.856, 6.157, 14.225], [4.62, 6.173, 18.246], [3.009, 1.113, 15.722], [2.135, 4.013, 20.695], [6.016, 2.6, 17.224], [1.804, 4.359, 16.48], [6.906, 9.852, 16.864], [1.674, 4.08, 11.507], [0.565, 4.374, 18.621], [6.167, 6.58, 14.864], [0.41, 8.072, 14.6], [0.483, 7.852, 17.134], [8.116, 3.312, 12.821], [2.801, 7.416, 13.467], [5.969, 4.928, 16.223], [6.198, 7.322, 20.473], [9.01, 2.534, 17.138], [7.387, 2.254, 14.641], [4.499, 6.72, 20.401], [5.467, 0.682, 15.496], [0.496, 0.254, 15.419], [8.117, 4.776, 14.578], [8.305, 0.184, 18.456]]}, "run_times": ["melt and quench of 2 cells with the learned potential PET-MAD, 64 runs (167 atoms): 3,577 to 6,317 s each on 4 vCPUs (AMD EPYC, Intel Xeon).", "r²SCAN relaxation in VASP, 128 runs (167 atoms): 1,064 to 16,756 s each on 16 vCPUs (AMD EPYC, Intel Xeon).", "HSE06 single point in VASP, 4 runs (167 atoms): 1,799 to 2,546 s each on 16 vCPUs (AMD EPYC)."]}